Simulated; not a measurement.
{"formula": "Au4Sn2Bi3", "space_group": "C2/m", "property": "Mössbauer parameters", "of": {"nucleus": "119Sn"}, "method": {"name": "r²SCAN+rVV10", "program": "dft", "known_error": "In our tests its isomer shifts missed 27 measured ones by 0.12 mm/s on average, and its splittings were typically a quarter off, and too large for tin(II)."}, "notes": ["The parameters are for atoms at rest. Velocities are for the γ ray of 23.87 keV. The splitting has the sign of eQVzz, for the excited level's tabulated quadrupole moment Q of −132 mb (Stone, IAEA, INDC(NDS)-0833, 2021).", "The isomer shift is against CaSnO₃ or SnO₂, from the density at the nucleus by a straight line that is fitted to the measured shifts of 27 sites. How well it ranks similar crystals hasn't been tested.", "Spin–orbit coupling is left out, which can move the gradients at and beside Au, Sn and Bi. In our tests it moved some heavy elements' by next to nothing, and Bi's in Bi₂Se₃ by over half."], "values": {"sites": {"Sn": {"isomer_shift_mm_per_s": 2.28, "quadrupole_splitting_mm_per_s": 0.57, "Vzz_1e21_V_per_m2": -6.35, "asymmetry": 0.7, "Vzz_axis": "along b"}}}, "structure": {"cell": {"a": 13.09, "b": 4.217, "c": 8.85, "beta": 114.68}, "sites": [["Au", "4i", 0.0225, 0, 0.6734], ["Au", "4i", 0.3256, 0, 0.873], ["Sn", "4i", 0.3283, 0, 0.1885], ["Bi", "2a", 0, 0, 0], ["Bi", "4i", 0.3605, 0, 0.5744]], "relaxed_in": "r²SCAN+rVV10", "starting_structure": "a calculated one from the Alexandria database"}, "ground_state": {"method": "r²SCAN+rVV10", "program": "dft", "energy_above_hull_meV_per_atom": 46, "magnetic_order": "none"}, "notes_on_the_results": {"notes": ["By Löwdin's projections, Sn's valence shell holds 1.69 s and 2.67 p electrons, of which the p orbital along the axis of Vzz holds 0.95 electrons, and the two across it 0.86 each on average. These counts move charge from anions to cations, so they compare only between sites with like neighbours, and to about 0.03 electron. In our tests an imbalance of under 0.2 electron followed the gradient poorly. In a few test crystals an s electron was worth about +3.6 mm/s of shift, and a p electron −0.4."]}, "run_times": {"this_property": ["r²SCAN+rVV10 single point with electric field gradients, 2 runs (9 atoms): 24 s (864 k-points) and 38 s (1,920 k-points) on 16 vCPUs (AMD EPYC).", "r²SCAN+rVV10 single point (9 atoms, 432 k-points): 22 s on 16 vCPUs (AMD EPYC).", "Together these used 22 vCPU-minutes."]}}